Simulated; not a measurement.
{"formula": "C12H21NO3S", "space_group": "P2_1", "property": "Bader charges", "method": {"name": "r²SCAN+rVV10, with Bader's analysis of the density", "program": "our DFT code", "known_error": "In our tests on over 100 crystals, our DFT code's and VASP's mean charges of an element differed by 0.01 e in the median, and by about 0.3 e at most, in perchlorates, where our DFT code's match a calculation with all the electrons."}, "notes": ["Sites are numbered by element in the order of the structure's list, and are given only where an element's atoms differ by 0.05 e or more.", "A Bader charge is not an oxidation state: in a salt it's usually smaller, and in an alloy it also counts how the atoms share the space.", "Our own script averages the atoms' charges, and gives any maximum of the density on a bond between two like atoms of a non-metal or metalloid to those atoms.", "The remaining notes are on the crystal's structure and ground state.", "In a crystal of molecules, the gap in r²SCAN+rVV10 was typically 35 to 45% narrower than by G₀W₀ in our tests."], "structure": {"cell": {"a": 6.237, "b": 8.103, "c": 12.941, "beta": 93.44}, "sites": [["C", "2a", 0.015, -0.0032, 0.2519], ["C", "2a", 0.056, 0.9347, 0.1409], ["C", "2a", 0.0419, 0.3767, 0.4792], ["C", "2a", 0.0767, 0.0622, 0.0533], ["C", "2a", 0.1525, 0.3325, 0.8553], ["C", "2a", 0.1151, 0.5352, 0.3172], ["C", "2a", 0.2195, 0.4406, 0.7643], ["C", "2a", 0.2042, 0.4156, 0.3994], ["C", "2a", 0.2734, 0.8594, 0.1162], ["C", "2a", 0.3053, 1, 0.0352], ["C", "2a", 0.3395, 0.934, 0.9296], ["C", "2a", 0.4126, 0.4813, 0.452], ["H", "2a", -0.0318, 0.252, 0.2357], ["H", "2a", -0.044, 0.4991, 0.2856], ["H", "2a", 0.035, 0.5372, 0.0131], ["H", "2a", 0.0084, 0.4891, 0.5221], ["H", "2a", 0.0662, 0.192, 0.0745], ["H", "2a", 0.1082, 0.8302, 0.5575], ["H", "2a", 0.1061, 0.92, 0.3087], ["H", "2a", 0.1061, 0.2851, 0.5349], ["H", "2a", 0.1189, 0.2051, 0.8323], ["H", "2a", 0.1018, 0.6569, 0.3527], ["H", "2a", 0.2578, 0.3334, 0.9256], ["H", "2a", 0.2216, 0.5471, 0.2536], ["H", "2a", 0.2606, 0.7365, 0.0817], ["H", "2a", 0.2916, 0.3813, 0.6988], ["H", "2a", 0.3207, 0.5444, 0.79], ["H", "2a", 0.3948, 0.8564, 0.1804], ["H", "2a", 0.4343, 0.0849, 0.0597], ["H", "2a", 0.3769, 0.5933, 0.4946], ["H", "2a", 0.4454, 0.3688, 0.1608], ["H", "2a", 0.485, 0.3932, 0.5078], ["H", "2a", 0.47, 1.0106, 0.6046], ["O", "2a", 0.1935, 0.8846, 0.8703], ["O", "2a", 0.4451, 0.2644, 0.2643], ["O", "2a", 0.4556, 0.4268, 0.0923], ["N", "2a", 0.0466, 0.1675, 0.283], ["S", "2a", 0.2802, 0.2178, 0.3396]], "relaxed_in": "r²SCAN+rVV10", "starting_structure": "a measured one from the Crystallography Open Database"}, "values": {"mean_charges_e": {"C": 0.15, "H": 0.08, "O": -1.28, "N": -1.4, "S": 1.74}, "charges_of_unlike_sites_e": {"C1": 0.39, "C2": 0.03, "C3": -0.03, "C4": -0.02, "C5": -0.02, "C6": -0.03, "C7": -0.02, "C8": -0.04, "C9": -0.02, "C10": 0.01, "C11": 1.64, "C12": -0.02, "H1": 0.48, "H2": 0.05, "H3": 0.04, "H4": 0.03, "H5": 0.05, "H6": 0.03, "H7": 0.01, "H8": 0.01, "H9": 0.02, "H10": 0.01, "H11": 0.03, "H12": 0.04, "H13": 0.04, "H14": -0.01, "H15": 0.05, "H16": 0.02, "H17": 0.04, "H18": 0.02, "H19": 0.65, "H20": 0.01, "H21": 0.03, "O1": -1.27, "O2": -1.35, "O3": -1.23}, "mean_basin_volumes_Å3": {"C": 8.3, "H": 6.4, "O": 17.7, "N": 13.6, "S": 15.5}}, "ground_state": {"method": "r²SCAN+rVV10", "program": "our DFT code", "energy_above_hull_meV_per_atom": 168, "magnetic_order": "none"}, "notes_on_the_results": {"notes": ["The basins leave out 3% of the cell, where the density is under 0.001 electrons per bohr³.", "The remaining notes are on the crystal's structure and ground state.", "Its volume ends 7% smaller than in the measured structure from which it began. The calculation leaves out thermal and zero-point expansion."]}, "run_times": {"this_property": ["Our DFT code, r²SCAN+rVV10 single point with Bader charges (76 atoms, 72 k-points): 48 s on 16 vCPUs (Intel Xeon)."]}}